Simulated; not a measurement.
{"layers_of": "EtCp", "formula": "C7H9", "series": "Only the coverage changes.", "abbreviations": {"EtCp": "ethylcyclopentadienyl, C7H9"}, "face": "Ru(10-15)", "about": "Part of a network of reactions for the thermal atomic layer deposition of Ru on itself. The slab was cut from the crystal at rev-vdW-DF2's lattice (a = 2.711, c = 4.276 Å), and is 7.2 Å thick, with its lowest 50% of atoms held. It has narrow (0001) terraces, between steps of both close-packed sorts. In rev-vdW-DF2's tests of this slab with Cl, CO and an adatom, a finer k-mesh than the energies' moved an energy of adsorption by up to 0.01 eV (0.6%), a wider cell (where the site was the same) by 0.01 eV (0.6%), and more held layers by 0.13 eV (7.0%), where the percentages are of those energies' mean size.", "method": "Plane-wave PAW DFT in our DFT code. rev-vdW-DF2 made the structures and vibrations, from starts that learned potentials proposed, and r²SCAN+rVV10, optB88-vdW and RPBE are single points on those structures. optB88-vdW is close kin to rev-vdW-DF2, so their agreement shows little. RPBE has no dispersion, so it binds large fragments too weakly, to the slab and to each other. A star marks what is adsorbed. Energies are electronic, with no zero-point energy unless they say so. PET-MAD ran with D3 dispersion. The slab is Ru100, with its lowest 50 atoms held, in a cell of 1.69 nm² by 27.5 Å, with a dipole correction. Its k-mesh is 2×2 shifted for structures and 2×2 shifted for energies, which are extrapolated from a Gaussian smearing of 0.2 eV. Each energy had a search for lower electronic states. rev-vdW-DF2's also tested for a magnet, and the other methods have spin only where it found one. Each layer is the lowest that was found with every copy whole and touching the slab, and with no atom of the slab over about 1.8 Å from its site. It has to repeat with the cell, so an order that doesn't fit is missed. Copies may not come within bonding distance, of about 1.25 single bonds, except by metal, Si or B atoms, or as bare P. Nothing here tests a layer against breaking up, or against a compound of the film. The cell holds only a few copies, and some counts can't pack evenly in it. So where the binding jumps, and by how much, depends on the cell as well as on the ligand. ", "known_errors": ["Against 9 binding energies of H, O and small molecules on Ru, Rh and Ir, derived from measurements, the mean absolute error was 0.33 eV (29% of the mean size) in rev-vdW-DF2, 0.49 (43%) in r²SCAN+rVV10, 0.33 (29%) in optB88-vdW and 0.29 (25%) in RPBE. In rev-vdW-DF2, all of them were too strong. RPBE's error is mostly that of NH₃ and two alkanes, which it binds too weakly or not at all. In rev-vdW-DF2, 7 differences between them of over 0.2 eV (0.61 on average) were 25% off, and 100% had the right sign. So rev-vdW-DF2 missed our pass mark (0.2 eV and 25%, with differences under 50% off and 85% right in sign). Trends between faces are barely tested. No measured case had a halogen, a precursor or a large ligand, or was on Mo or a compound.", "Against the 7 densest layers seen in vacuum on Ru and Rh, the mean absolute error was 0.10 of a layer (17% of the mean size) in rev-vdW-DF2, 0.14 (23%) in r²SCAN+rVV10, 0.10 (17%) in optB88-vdW and 0.08 (14%) in RPBE. Ours end where one more molecule binds by under 30 kT, partly at assumed temperatures, and Cl's and Br's were 56% and 31% too dense in rev-vdW-DF2, though slow sticking may limit the measured ones. Against 2 measured falls of binding with coverage on Ru, the mean absolute error was 0.18 eV (41% of the mean size) in rev-vdW-DF2, 0.15 (34%) in r²SCAN+rVV10, 0.18 (40%) in optB88-vdW and 0.07 (16%) in RPBE. So rev-vdW-DF2 met our pass mark (20% in the layers, and 0.2 eV and 50% in the falls). No measured case was of a large ligand, or on Mo or a compound.", "For 42 random fragments and faces, a search twice as long from another seed differed by 0.010 eV a copy on average over 216 counts (4% of their mean change with coverage), and 0.24 at worst, where no atom of the slab had moved by over 0.8 Å. Where one had, it was 0.037 eV a copy on average over 69 counts (11% of their mean change with coverage), and 0.23 at worst.", "In 54 random cases with no spin in the narrower cells, VASP's r²SCAN+rVV10 gave the changes in a copy's mean energy with coverage within 0.011 eV of this program's on average (2.4% of their mean size), and 0.05 eV at worst."], "search": "At each count the learned potential PET-MAD began 48 to 128 relaxations, of ordered and random arrangements and of changes to the lowest. Another learned potential also ranked the lowest, with short anneals. DFT relaxed up to 5 of each count, and a lower one may exist.", "reaction": "7 CH4(g) → (EtCp)* + 9.5 H2(g)", "how_to_read": "A further copy's energy is the mean for those added since the row before. Structures have z from the clean slab's highest atom, and leave out H. Distances between copies leave out H.", "clean_face_in_rev-vdW-DF2": {"sides_Å": [[14.21, 0.0], [-6.46, 11.91]], "repeats_of_its_smallest_cell": 5, "work_function_eV": 4.87, "highest_atoms_Å": "Ru 11.88 3.36 -2.30; Ru 13.17 0.98 -2.30; Ru 8.00 10.51 -2.30; Ru 9.29 8.12 -2.30; Ru 10.59 5.74 -2.30; Ru -1.70 11.42 -1.58; Ru -0.40 9.03 -1.58; Ru 0.89 6.65 -1.58; Ru 2.18 4.27 -1.59; Ru 3.47 1.89 -1.58; Ru 10.59 1.12 -1.50; Ru 5.42 10.65 -1.49; Ru 6.71 8.26 -1.49; Ru 8.00 5.88 -1.50; Ru 9.29 3.50 -1.49; Ru -3.00 9.17 -0.91; Ru -1.71 6.79 -0.91; Ru -0.42 4.40 -0.91; Ru 0.88 2.02 -0.91; Ru -4.29 11.55 -0.91; Ru 7.97 1.24 -0.76; Ru 2.80 10.77 -0.77; Ru 4.09 8.39 -0.77; Ru 5.38 6.01 -0.77; Ru 6.68 3.62 -0.77; Ru 12.59 2.20 -0.15; Ru 7.42 11.73 -0.15; Ru 8.71 9.35 -0.15; Ru 10.01 6.97 -0.15; Ru 11.30 4.59 -0.15; Ru 0.31 10.96 0.00; Ru 1.61 8.58 0.00; Ru 2.90 6.20 0.00; Ru 4.19 3.81 0.00; Ru 5.48 1.43 0.00"}, "layers": [{"copies": 1, "per_nm²": 0.6, "each_further_copy_eV": {"rev-vdW-DF2": 4.36, "r²SCAN+rVV10": 4.96, "optB88-vdW": 4.37, "RPBE": 6.74, "range": "2.38 eV, 47% of their mean size (0.60 eV without RPBE)", "signs": "agree"}, "in_rev-vdW-DF2": {"copies_by_their_bonds": {"C to 1 Ru (×4)": 1}, "bonds_to_the_slab_Å": {"C–Ru": "2.19 to 2.27"}, "mean_bader_charge_e": -0.24, "work_function_eV": 4.4, "largest_move_of_a_slab_atom_Å": 0.06, "structure_Å": "C 9.62 0.85 2.71; C 10.72 -0.11 2.27; C 12.06 0.52 2.06; C 13.31 -0.20 2.02; C 14.37 0.77 1.88; C 13.75 2.11 1.87; C 12.34 1.93 2.06"}}, {"copies": 2, "per_nm²": 1.2, "each_further_copy_eV": {"rev-vdW-DF2": 4.38, "r²SCAN+rVV10": 4.96, "optB88-vdW": 4.46, "RPBE": 6.98, "range": "2.60 eV, 50% of their mean size (0.58 eV without RPBE)", "signs": "agree"}, "mean_of_all_copies_eV": {"rev-vdW-DF2": 4.37, "r²SCAN+rVV10": 4.96, "optB88-vdW": 4.42, "RPBE": 6.86}, "in_rev-vdW-DF2": {"copies_by_their_bonds": {"C to 1 Ru (×4); C to 2 Ru": 1, "C to 1 Ru (×4)": 1}, "bonds_to_the_slab_Å": {"C–Ru": "2.13 to 2.51"}, "to_the_nearest_other_copy_Å": "3.84", "mean_bader_charge_e": -0.35, "work_function_eV": 3.96, "largest_move_of_a_slab_atom_Å": 0.09, "structure_Å": "C 3.50 7.04 2.75; C 2.43 8.09 3.02; C 2.20 9.13 1.94; C 0.98 9.95 2.00; C 1.32 11.36 1.85; C 2.75 11.41 1.50; C 3.27 10.07 1.53; C 7.05 5.57 2.73; C 8.17 4.63 2.29; C 9.49 5.28 2.08; C 10.75 4.58 2.04; C 11.80 5.56 1.87; C 11.17 6.89 1.86; C 9.75 6.70 2.07"}}, {"copies": 3, "per_nm²": 1.8, "each_further_copy_eV": {"rev-vdW-DF2": 4.51, "r²SCAN+rVV10": 5.1, "optB88-vdW": 4.47, "RPBE": 7.09, "range": "2.62 eV, 50% of their mean size (0.63 eV without RPBE)", "signs": "agree"}, "mean_of_all_copies_eV": {"rev-vdW-DF2": 4.42, "r²SCAN+rVV10": 5.01, "optB88-vdW": 4.44, "RPBE": 6.94}, "in_rev-vdW-DF2": {"copies_by_their_bonds": {"C to 1 Ru (×4)": 2, "C to 1 Ru (×5)": 1}, "bonds_to_the_slab_Å": {"C–Ru": "2.12 to 2.43"}, "to_the_nearest_other_copy_Å": "3.50 to 3.68", "mean_bader_charge_e": -0.36, "work_function_eV": 3.8, "largest_move_of_a_slab_atom_Å": 0.11, "structure_Å": "C -1.19 8.12 2.71; C -2.31 9.11 2.42; C -3.65 8.49 2.14; C -4.89 9.24 2.04; C -5.96 8.30 1.83; C -5.36 6.96 1.83; C -3.96 7.10 2.12; C 2.53 4.34 3.06; C 3.96 4.86 2.88; C 4.82 4.02 1.96; C 6.15 4.48 1.53; C 7.07 3.39 1.50; C 6.33 2.17 1.87; C 4.94 2.56 2.05; C 9.61 0.73 2.72; C 10.76 -0.18 2.29; C 12.06 0.51 2.09; C 13.33 -0.17 2.03; C 14.37 0.82 1.87; C 13.71 2.14 1.87; C 12.30 1.92 2.07"}}, {"copies": 4, "per_nm²": 2.4, "each_further_copy_eV": {"rev-vdW-DF2": 4.52, "r²SCAN+rVV10": 5.16, "optB88-vdW": 4.57, "RPBE": 7.34, "range": "2.82 eV, 52% of their mean size (0.64 eV without RPBE)", "signs": "agree"}, "mean_of_all_copies_eV": {"rev-vdW-DF2": 4.44, "r²SCAN+rVV10": 5.04, "optB88-vdW": 4.47, "RPBE": 7.04}, "in_rev-vdW-DF2": {"copies_by_their_bonds": {"C to 1 Ru (×5)": 3, "C to 1 Ru (×4); C to 2 Ru": 1}, "bonds_to_the_slab_Å": {"C–Ru": "2.12 to 2.46"}, "to_the_nearest_other_copy_Å": "3.39 to 3.79", "mean_bader_charge_e": -0.41, "work_function_eV": 3.58, "largest_move_of_a_slab_atom_Å": 0.1, "structure_Å": "C 11.86 3.56 4.16; C 11.69 3.43 2.64; C 12.45 2.27 2.07; C 13.87 2.18 1.87; C 14.28 0.77 1.88; C 13.06 -0.02 1.90; C 11.96 0.93 1.87; C 2.79 4.59 3.19; C 3.94 5.55 2.87; C 3.58 6.67 1.91; C 4.59 7.67 1.51; C 4.00 8.97 1.51; C 2.57 8.83 1.87; C 2.32 7.40 2.00; C -1.44 7.20 2.82; C -2.35 8.39 2.58; C -3.74 8.07 2.10; C -4.77 9.11 1.98; C -6.04 8.45 1.80; C -5.76 7.01 1.73; C -4.39 6.80 2.10; C 3.74 0.23 2.96; C 4.86 1.26 3.10; C 6.03 1.07 2.17; C 6.88 2.14 1.75; C 8.20 1.61 1.40; C 8.14 0.18 1.64; C 6.82 -0.17 2.08"}}, {"copies": 5, "per_nm²": 3.0, "each_further_copy_eV": {"rev-vdW-DF2": 6.97, "r²SCAN+rVV10": 7.77, "optB88-vdW": 6.83, "RPBE": 9.13, "range": "2.30 eV, 30% of their mean size (0.94 eV without RPBE)", "signs": "agree"}, "mean_of_all_copies_eV": {"rev-vdW-DF2": 4.95, "r²SCAN+rVV10": 5.59, "optB88-vdW": 4.94, "RPBE": 7.46}, "in_rev-vdW-DF2": {"copies_by_their_bonds": {"C to 1 Ru (×5)": 4, "C to 1 Ru": 1}, "bonds_to_the_slab_Å": {"C–Ru": "2.13 to 2.46"}, "to_the_nearest_other_copy_Å": "3.27 to 3.59", "mean_bader_charge_e": -0.37, "work_function_eV": 3.76, "largest_move_of_a_slab_atom_Å": 0.12, "structure_Å": "C 2.53 5.14 4.30; C 2.45 4.72 2.83; C 3.65 5.20 2.04; C 4.86 4.41 1.88; C 5.94 5.34 1.48; C 5.41 6.66 1.45; C 3.99 6.60 1.83; C 5.53 10.29 4.01; C 5.58 10.61 2.51; C 6.99 10.74 2.02; C 7.94 9.62 1.96; C 9.26 10.16 1.81; C 9.11 11.62 1.70; C 7.74 11.96 2.03; C 11.22 2.67 3.95; C 11.77 3.09 2.58; C 11.19 4.37 2.06; C 11.89 5.62 1.92; C 10.92 6.73 1.90; C 9.60 6.13 1.86; C 9.81 4.68 1.80; C 4.37 -0.31 3.44; C 4.88 1.01 2.90; C 6.18 0.88 2.13; C 7.04 1.97 1.73; C 8.35 1.43 1.38; C 8.29 0.00 1.61; C 6.97 -0.34 2.07; C -2.22 8.30 5.08; C -0.82 8.82 5.39; C 0.14 8.80 4.24; C -0.04 8.27 2.98; C 1.23 8.33 2.25; C 2.17 8.97 3.17; C 1.51 9.27 4.33"}}, {"copies": 7, "per_nm²": 4.1, "each_further_copy_eV": {"rev-vdW-DF2": 7.45, "r²SCAN+rVV10": 8.29, "optB88-vdW": 7.36, "RPBE": 10.52, "range": "3.16 eV, 38% of their mean size (0.93 eV without RPBE)", "signs": "agree"}, "mean_of_all_copies_eV": {"rev-vdW-DF2": 5.66, "r²SCAN+rVV10": 6.36, "optB88-vdW": 5.63, "RPBE": 8.33}, "in_rev-vdW-DF2": {"copies_by_their_bonds": {"C to 1 Ru; H to 1 Ru": 1, "C to 1 Ru (×4); C to 2 Ru": 1, "C to 1 Ru (×3); C to 2 Ru": 1, "C to 2 Ru; H to 1 Ru": 1, "C to 1 Ru (×5)": 1, "C to 1 Ru (×2); C to 3 Ru": 1, "C to 1 Ru (×3)": 1}, "bonds_to_the_slab_Å": {"C–Ru": "2.12 to 2.51", "H–Ru": "1.86 to 1.89"}, "to_the_nearest_other_copy_Å": "3.14 to 3.25", "mean_bader_charge_e": -0.41, "work_function_eV": 3.72, "largest_move_of_a_slab_atom_Å": 0.22, "structure_Å": "C -2.90 3.96 6.63; C -3.67 4.91 5.71; C -3.04 5.03 4.35; C -3.53 4.53 3.16; C -2.60 4.86 2.09; C -1.50 5.57 2.73; C -1.77 5.68 4.07; C -0.73 9.34 3.79; C -0.86 8.99 2.31; C -1.33 10.16 1.45; C -2.75 10.08 1.05; C -3.35 11.44 1.10; C -2.28 12.37 1.54; C -1.07 11.57 1.78; C 12.56 0.00 4.92; C 12.10 -0.30 3.49; C 12.90 0.51 2.51; C 14.22 0.22 2.06; C 14.78 1.44 1.49; C 13.79 2.50 1.67; C 12.61 1.88 2.23; C 6.75 5.74 4.82; C 5.73 4.62 4.97; C 4.73 4.53 3.86; C 4.70 5.28 2.70; C 3.54 4.90 1.88; C 2.87 3.85 2.67; C 3.59 3.63 3.82; C 2.93 8.56 4.52; C 2.39 7.82 3.29; C 2.77 8.55 2.02; C 4.17 8.50 1.52; C 4.54 9.81 1.08; C 3.40 10.71 1.23; C 2.31 9.89 1.77; C 8.81 1.63 4.54; C 7.93 0.86 3.53; C 7.73 1.68 2.29; C 6.69 2.61 2.12; C 7.17 3.70 1.27; C 8.45 3.25 0.74; C 8.76 1.95 1.32; C 10.07 8.91 5.24; C 9.60 9.65 3.97; C 9.13 8.71 2.90; C 9.69 7.46 2.61; C 8.84 6.73 1.70; C 7.73 7.63 1.39; C 7.93 8.85 2.11"}}, {"copies": 8, "per_nm²": 4.7, "each_further_copy_eV": {"rev-vdW-DF2": 8.7, "r²SCAN+rVV10": 9.59, "optB88-vdW": 8.39, "RPBE": 10.71, "range": "2.32 eV, 25% of their mean size (1.20 eV without RPBE)", "signs": "agree"}, "mean_of_all_copies_eV": {"rev-vdW-DF2": 6.04, "r²SCAN+rVV10": 6.76, "optB88-vdW": 5.98, "RPBE": 8.63}, "in_rev-vdW-DF2": {"copies_by_their_bonds": {"C to 1 Ru (×2)": 2, "C to 1 Ru": 1, "C to 1 Ru (×2); C to 3 Ru; H to 1 Ru": 1, "C to 1 Ru (×4)": 1, "C to 1 Ru; H to 1 Ru": 1, "C to 1 Ru (×5)": 1, "C to 1 Ru; C to 2 Ru; H to 1 Ru": 1}, "bonds_to_the_slab_Å": {"C–Ru": "2.15 to 2.49", "H–Ru": "1.82 to 1.99"}, "to_the_nearest_other_copy_Å": "2.84 to 3.18", "mean_bader_charge_e": -0.34, "work_function_eV": 3.81, "largest_move_of_a_slab_atom_Å": 0.16, "structure_Å": "C -2.36 8.63 5.77; C -2.08 7.42 4.88; C -1.78 7.76 3.45; C -2.18 8.95 2.78; C -1.75 8.90 1.45; C -1.06 7.62 1.27; C -1.09 6.96 2.53; C 7.82 0.73 5.43; C 6.74 0.73 4.35; C 7.21 1.30 3.04; C 8.51 1.22 2.57; C 8.66 1.97 1.37; C 7.40 2.66 1.15; C 6.46 2.15 2.14; C 7.79 8.93 4.89; C 6.93 9.11 3.63; C 7.69 9.86 2.57; C 7.44 11.22 2.26; C 8.63 11.80 1.68; C 9.58 10.68 1.49; C 8.98 9.49 2.07; C 14.04 3.07 6.46; C 13.43 3.98 5.38; C 12.98 3.21 4.17; C 11.95 2.19 4.19; C 11.85 1.64 2.93; C 12.81 2.31 2.05; C 13.49 3.28 2.89; C 3.69 2.14 6.22; C 3.31 1.02 5.24; C 3.38 1.40 3.79; C 2.74 2.52 3.19; C 2.92 2.48 1.80; C 3.71 1.29 1.51; C 3.98 0.66 2.76; C 8.09 4.82 5.72; C 7.59 4.73 4.28; C 8.67 5.08 3.29; C 9.77 4.27 2.95; C 10.65 4.99 2.10; C 10.07 6.32 1.94; C 8.84 6.32 2.67; C 3.00 5.65 4.50; C 2.43 5.85 3.08; C 3.55 5.98 2.08; C 4.66 5.03 1.94; C 5.81 5.79 1.45; C 5.42 7.15 1.23; C 4.00 7.27 1.63; C 3.96 9.12 5.68; C 2.57 9.09 5.04; C 2.49 9.56 3.61; C 3.52 10.18 2.83; C 2.97 10.62 1.62; C 1.54 10.25 1.62; C 1.32 9.54 2.87"}}], "denser_layers": "The search stopped once further copies bound over 3.5 eV more weakly than a lone one on PET-MAD. Beyond 7 in the cell further copies bind over 3.5 eV more weakly than a lone one in rev-vdW-DF2, so those rows are forced packings. A real layer may saturate well before that.", "whether_the_methods_agree_on_further_copies": {"margin_eV": 0.05, "on_each_member's_sign": {"agree": 7, "disagree": 0}, "on_each_pair's_order": {"agree": 18, "disagree": 0, "too_close_to_tell": 3}}, "run_times": ["a search for a fragment's layers with the learned potential PET-MAD (260 atoms): 8,901 s on 16 vCPUs (AMD EPYC).", "anneals by molecular dynamics, and relaxations with a learned potential, and not DFT, 7 runs (116 to 228 atoms): 104 to 160 s each on one shared H100.", "relaxations with a learned potential, and not DFT, 7 runs (116 to 228 atoms): 2 to 5 s each on one shared H100.", "rev-vdW-DF2 relaxation of a slab in our DFT code, 31 runs (100 to 228 atoms): 60 to 1,464 s each on 16 vCPUs (AMD EPYC).", "rev-vdW-DF2 single point on a slab in our DFT code, with a search for lower electronic states, 9 runs (100 to 228 atoms): 54 to 1,719 s each on 16 vCPUs (AMD EPYC).", "r²SCAN+rVV10 single point on a slab in our DFT code, with a search for lower electronic states, 8 runs (100 to 228 atoms): 431 to 668 s each on 16 vCPUs (AMD EPYC).", "optB88-vdW single point on a slab in our DFT code, with a search for lower electronic states, 8 runs (100 to 228 atoms): 97 to 194 s each on 16 vCPUs (AMD EPYC).", "RPBE single point on a slab in our DFT code, with a search for lower electronic states, 8 runs (100 to 228 atoms): 89 to 141 s each on 16 vCPUs (AMD EPYC, Intel Xeon)."]}